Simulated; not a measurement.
{"formula": "ZnGeF6", "space_group": "Fm-3m", "property": "orbital make-up of the electronic states", "method": {"name": "r²SCAN, with Löwdin's projections of the states", "program": "our DFT code", "known_error": "In our tests on 61 crystals, our DFT code and VASP agreed within 0.05 eV on a centre and 1 point on a share nine times in ten, but another choice of orbitals often changes a share by 10 to 60% of itself, and typically moves a centre by 0.1 eV, or by 0.3 for an early metal's d and 0.7 for a metal's p."}, "notes": ["Our DFT code projects the states on free atoms' orbitals, made orthogonal by Löwdin's method, and our own script averages over energy, so counts and shares are approximate.", "A shell's centre is the mean energy of the middle 80% of its filled states, over all its element's atoms, and its marks are the means around their 10% and 90% points. Its count includes its share of the bonds, so a formally empty shell has one too.", "What a shell has below the lowest energy that is counted, as in the 2s bands of N, O and F, is left out, so its count can be short.", "In our tests against measurement (in arXiv:1505.05245 and arXiv:2007.11150), r²SCAN put the d states of Zn and Cd 1.6 to 3.2 eV too high.", "Energies are from the valence-band top, and states are counted down to −12 eV, or −17 for Zn 3d and Ge 4s. A shell may have gaps between its marks, so its centre is a mean and needn't be a level. Weight in a distant band can pull a mark far out, and the centre too.", "The shares of the highest filled and the lowest empty state are means over any states that are degenerate with them. Those within 0.3 eV can differ, since a flatter band nearby can outweigh that state.", "The remaining notes are on the crystal's structure and ground state.", "The gap of a halide in r²SCAN is typically 25 to 35% too narrow, by our tests."], "caution": "Some of these results are doubtful; see the notes after them.", "structure": {"cell": {"a": 7.608}, "sites": [["Zn", "4a", 0, 0, 0], ["Ge", "4b", 0.5, 0.5, 0.5], ["F", "24e", 0.2639, 0, 0]], "relaxed_in": "r²SCAN", "starting_structure": "a calculated one from the Open Quantum Materials Database"}, "values": {"filled_shells": {"Zn 3d": {"electrons_per_atom": 9.9, "centre_eV": -2.12, "lower_mark_eV": -3.9, "upper_mark_eV": -0.4}, "Ge 4s": {"electrons_per_atom": 0.5, "centre_eV": -7.4, "lower_mark_eV": -7.7, "upper_mark_eV": -4.9}, "Ge 4p": {"electrons_per_atom": 0.7, "centre_eV": -4.15, "lower_mark_eV": -5.3, "upper_mark_eV": -1.5}, "F 2p": {"electrons_per_atom": 5.7, "centre_eV": -2.0, "lower_mark_eV": -5.1, "upper_mark_eV": -0.5}}, "shares_within_0.3_eV_of_the_valence_band_top_percent": {"F 2p": 54, "Zn 3d": 44, "the rest": 2}, "shares_within_0.3_eV_of_the_conduction_band_bottom_percent": {"Ge 4s": 34, "F 2p": 6, "Ge 4p": 1, "the rest": 59}, "shares_of_the_highest_filled_state_percent": {"F 2p": 52, "Zn 3d": 46, "the rest": 2}, "shares_of_the_lowest_empty_state_percent": {"Ge 4s": 35, "F 2p": 4, "the rest": 61}}, "ground_state": {"method": "r²SCAN", "program": "our DFT code", "energy_above_hull_meV_per_atom": 28, "magnetic_order": "none"}, "notes_on_the_results": {"notes": ["The rest of the states lies in shells that aren't named, such as most elements' outer s, or in no orbital, as between the atoms. At the conduction-band bottom it is so large that the named shells are a poor description. Most metals' empty p shells aren't projected on, so their neighbours' counts and shares take in part of that weight.", "The remaining notes are on the crystal's structure and ground state.", "The crystal lies 28 meV per atom above another structure of this formula, one built by analogy with a form of ZnSnF₆, in space group R-3."]}, "run_times": {"this_property": ["Our DFT code, r²SCAN single point with density of states (8 atoms, 6×6×6 k-mesh, 13×13×13 k-mesh for the density of states): 13 s on 4 vCPUs (AMD EPYC)."]}}